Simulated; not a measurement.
{"formula": "Pd12Au3Al", "space_group": "P4/mmm", "property": "relaxed structure and formation energy", "method": {"name": "r²SCAN", "program": "dft", "known_error": "On alloys and other crystals with few anions or none in our tests, it missed measured formation enthalpies by 0.05 eV per atom and volumes by 1.5% on average. Its competing phases and elements may have used any of our builds. Put on one zero, their energies agreed within 0.13 meV per atom in nine of ten, but about one magnetic run in fifty ended in another state."}, "notes": ["A learned potential took the relaxation's first steps, and DFT finished it. No distortion of lower symmetry was looked for, except any that an order of spins or orbitals brings, so the crystal may be unstable against one.", "The values with spin–orbit coupling rest on a further run, with no atom moved and the spins started along c. All the others leave it out.", "The hull is built from a list of measured and predicted phases of these elements, in the same method. Most of those were relaxed by a learned potential and then loosely by DFT, which in a few left the potential's cell as it was.", "In our tests the cohesive energies of 22 transition metals missed by 0.4 eV per atom on average, and a compound carries its elements' errors in proportion.", "The states at the Fermi level are averaged over about 0.1 eV.", "A label such as Pd1 counts that element's sites, in the structure's order.", "The formation energy is relative to fcc Pd (ferromagnetic in r²SCAN, unlike the real metal; the moments lower that metal by about 10 meV per Pd atom), fcc Au and fcc Al.", "Our list of phases has no other structure of this formula, so none was compared."], "caution": "Some of these results are doubtful; see the notes after them.", "values": {"formation_energy_eV_per_atom": -0.205, "energy_above_hull_meV_per_atom": 10, "cohesive_energy_eV_per_atom": 4.15, "band_gap_eV": 0.0, "states_at_fermi_level_per_eV_per_atom": 1.01, "unenhanced_sommerfeld_coefficient_mJ_per_K2_per_mol_of_atoms": 2.39, "density_g_per_cm3": 12.87, "volume_Å3_per_atom": 15.28, "magnetic_order": "ferromagnetic", "kind_of_order_is_decided_in_this_method": false, "net_moment_μB_per_formula_unit": 0.46, "formation_energy_with_spin_orbit_eV_per_atom": -0.21, "band_gap_with_spin_orbit_eV": 0.0, "dimensions_of_bonding": 3, "is_polar": false, "nearest_neighbours_Å": {"Pd–Al": 2.69, "Pd–Pd": 2.69, "Pd–Au": 2.8}, "neighbours": {"Pd1, Pd3 and Pd4": "4 Au at 2.80 Å and 8 Pd at 2.80 to 2.82 Å [cuboctahedron]", "Pd2": "8 Pd at 2.69 Å and 4 Al at 2.80 Å [cuboctahedron]", "Pd5": "8 Pd (2 at 2.69, 4 at 2.80 and 2 at 2.82 Å), 2 Al at 2.69 Å and 2 Au at 2.82 Å [cuboctahedron]", "Au1 and Au2": "12 Pd at 2.80 to 2.82 Å [cuboctahedron]", "Al": "12 Pd (8 at 2.69 and 4 at 2.80 Å) [cuboctahedron]"}, "shortest_distances_of_other_pairs_Å": {"Au–Al": 3.82, "Au–Au": 3.96, "Al–Al": 3.96}, "lowest_mixture_of_other_formulas": [{"formula": "Pd3Au", "space_group": "Pm-3m", "share_of_atoms": 0.5, "formation_energy_eV_per_atom": -0.055, "structure_is_from": "the Materials Project"}, {"formula": "Pd5Al", "space_group": "Pnma", "share_of_atoms": 0.375, "formation_energy_eV_per_atom": -0.463, "structure_is_from": "the Materials Project"}, {"formula": "PdAu", "space_group": "I4_1/amd", "share_of_atoms": 0.125, "formation_energy_eV_per_atom": -0.111, "structure_is_from": "our own calculations"}], "energy_above_that_mixture_meV_per_atom": 10}, "structure": {"cell": {"a": 3.961, "c": 15.576}, "sites": [["Pd", "1a", 0, 0, 0], ["Pd", "1b", 0, 0, 0.5], ["Pd", "2g", 0, 0, 0.2546], ["Pd", "4i", 0, 0.5, 0.1272], ["Pd", "4i", 0, 0.5, 0.3831], ["Au", "1c", 0.5, 0.5, 0], ["Au", "2h", 0.5, 0.5, 0.2546], ["Al", "1d", 0.5, 0.5, 0.5]], "relaxed_in": "r²SCAN", "before_relaxation": {"source": "a calculated one from the Alexandria database", "space_group": "P4/mmm", "cell": {"a": 4.002, "c": 15.738}, "sites": [["Pd", "1a", 0, 0, 0], ["Pd", "1b", 0, 0, 0.5], ["Pd", "2g", 0, 0, 0.2546], ["Pd", "4i", 0, 0.5, 0.1273], ["Pd", "4i", 0, 0.5, 0.3833], ["Au", "1c", 0.5, 0.5, 0], ["Au", "2h", 0.5, 0.5, 0.2547], ["Al", "1d", 0.5, 0.5, 0.5]]}}, "notes_on_the_results": {"notes": ["Its moments are too faint for the states to be ranked, so the kind of order isn't decided.", "The relaxed crystal is itself among the listed phases, one from Alexandria.", "DFT often gives a metal weak moments that the real one lacks, so this one's may not be real.", "Its states at the Fermi level have no value with spin–orbit coupling, since the ground state and the further runs with it and without it don't all have the same net moment, which may or may not be the coupling's doing."]}, "run_times": {"relaxation_and_ground_state": ["The learned potential PET-MAD, first guess at the structure, which DFT may not use (16 atoms): 11 s on 4 vCPUs (AMD EPYC).", "r²SCAN single point, 3 runs (16 atoms): from 28 s (32 k-points, spin-polarised) to 54 s (196 k-points, spin-polarised, light settings) on 4 vCPUs (Intel Xeon), summing to 1.9 min.", "r²SCAN single point, 12 runs (spin-polarised): from 9 s (16 atoms, 200 k-points, light settings) to 3.6 min (32 atoms, 128 k-points, light settings) on 16 vCPUs, summing to 12 min.", "r²SCAN relaxation, 2 runs (16 atoms, 196 k-points, spin-polarised, 5 steps): 19 to 29 s each on 16 vCPUs.", "r²SCAN single point with band energies (16 atoms, 864 k-points, bands at 111 k-points, spin-polarised): 46 s on 16 vCPUs (AMD EPYC).", "r²SCAN single point with density of states (16 atoms, 98 k-points, 784-point k-mesh for the density of states, spin-polarised): 16 s on 16 vCPUs (AMD EPYC).", "r²SCAN+SOC single point with density of states (16 atoms, 98 k-points, 784-point k-mesh for the density of states): 1.9 min on 16 vCPUs (Intel Xeon).", "Together these used 4.2 vCPU-hours."]}}